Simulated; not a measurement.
{"formula": "Rb2LiCdBr5", "space_group": "Cmc2_1", "property": "spin–orbit splittings at the band edges", "method": {"name": "r²SCAN with spin–orbit coupling", "program": "dft", "known_error": "In our tests on 11 semiconductors with no atom heavier than tellurium, r²SCAN's split-off energies were typically 5% under the measured ones (in Carrier and Wei, arXiv:cond-mat/0403409), while its gaps are usually too narrow, and its spin splittings have had only one test against measurement (Sakano et al., arXiv:1205.3005)."}, "notes": ["The bands, and so the gap, were made self-consistent with spin–orbit coupling, with no atom moved.", "Coordinates of k are in the reciprocal axes of the conventional cell.", "The remaining notes are on the crystal's structure and ground state.", "The gap of a halide in r²SCAN+rVV10 is typically 25 to 35% too narrow, by our tests."], "values": {"r²SCAN_gap_without_the_coupling_eV": 3.46, "r²SCAN_gap_with_the_coupling_eV": 3.38, "valence_top_at": "Γ", "conduction_bottom_at": "Γ", "valence_spin_splitting_meV": 0, "valence_spin_splitting_coefficient_α_eV_Å": "under 0.05", "conduction_spin_splitting_meV": 0, "conduction_spin_splitting_coefficient_α_eV_Å": "under 0.05"}, "structure": {"cell": {"a": 4.309, "b": 19.371, "c": 13.558}, "sites": [["Rb", "4a", 0, 0.1097, 0], ["Rb", "4a", 0, 0.1292, 0.3796], ["Li", "4a", 0, 0.4355, 0.2444], ["Cd", "4a", 0, 0.2087, 0.6681], ["Br", "4a", 0, 0.067, 0.6462], ["Br", "4a", 0, 0.2847, 0.0321], ["Br", "4a", 0, 0.3076, 0.3095], ["Br", "4a", 0, 0.346, 0.6868], ["Br", "4a", 0, 0.4999, 0.398]], "relaxed_in": "r²SCAN+rVV10", "starting_structure": "a calculated one from the Alexandria database"}, "ground_state": {"method": "r²SCAN+rVV10", "program": "dft", "energy_above_hull_meV_per_atom": 17, "magnetic_order": "none"}, "notes_on_the_results": {"notes": ["Without the coupling, the valence edge at the zone-boundary point k = (0, 1, 0) has three levels within 160 meV. With it, the second pair of levels there lies 53 meV lower than the first, and the third 224 meV lower. The closest fit to one threefold level has a split-off energy of 151 meV. That doesn't count as a value, since without the coupling another level lies only 126 meV beyond them, and may be among those pairs.", "Without the coupling, the conduction edge isn't a threefold level that lies clear of the other bands, so it gets no split-off energy.", "Spins at the valence edge: the band's two branches lie within 1 meV of each other. Near Γ they have no splitting that is linear in k, or one with a coefficient under 0.05 eV Å. The fit gives about 0.022, which is too small to be resolved here.", "Spins at the conduction edge: the band's two branches lie within 1 meV of each other. Near Γ they have no splitting that is linear in k, or one with a coefficient under 0.05 eV Å. The fit gives about 0.010, which is too small to be resolved here."]}, "run_times": {"this_property": ["r²SCAN single point, 2 runs (18 atoms): 27 s (20 k-points) and 64 s (80 k-points) on 4 vCPUs (Intel Xeon).", "r²SCAN single point with band energies (18 atoms, 20 k-points, bands at 54 k-points): 29 s on 16 vCPUs (Intel Xeon).", "r²SCAN single point with band energies (18 atoms, 20 k-points, bands at 10 k-points): 36 s on 4 vCPUs (Intel Xeon).", "r²SCAN+SOC single point with band energies (18 atoms, 20 k-points, with a search for the band edges over many further k-points): 2.9 min on 16 vCPUs (Intel Xeon).", "Together these used 63 vCPU-minutes."]}}